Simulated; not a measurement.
{"series": "C on Sb in AlSb", "what_changes": "the dopant's concentration, and with it the shape of its ordered array", "about": "These values are gathered from the members' own records, and the series may have further members that aren't given here. A pair of members is compared in the methods that have both. The methods disagree on it if two put it in opposite orders, each by more than any stated margin, and it's otherwise too close to tell if one is within that margin. Signs are counted likewise. A percentage is null where the mean size is within the margin. Agreement between methods doesn't show that they're right.", "quantities": [{"quantity": "free electrons for each dopant, with holes negative", "methods_and_checks": ["Plane-wave PAW calculations in VASP 6.6.1 (our patched build) of ordered supercells with the undoped lattice, on r²SCAN's structures (with rVV10 in a layered host), with no spin–orbit coupling. Our own script unfolds their bands onto the host's."], "members": [{"member": "1.56% of the Sb sites (2.7×10²⁰ cm⁻³)", "r²SCAN": -1.0, "TASK": -1.0, "LAK": -1.0}, {"member": "3.12% of the Sb sites (5.4×10²⁰ cm⁻³)", "note": "In LAK a band edge isn't well defined.", "HSE06": -1.0, "r²SCAN": -1.0, "TASK": -1.0, "LAK": -1.0}, {"member": "6.25% of the Sb sites (1.1×10²¹ cm⁻³)", "HSE06": -1.0, "r²SCAN": -1.0, "TASK": -1.0, "LAK": -1.0}], "agreement": {"margin": 0.15, "all methods": {"on_each_member's_sign": {"agree": 3, "disagree": 0}, "on_each_pair's_order": {"agree": 0, "disagree": 0, "too_close_to_tell": 3}}, "TASK against r²SCAN": {"on_each_member's_sign": {"agree": 3, "disagree": 0}, "on_each_pair's_order": {"agree": 0, "disagree": 0, "too_close_to_tell": 3}, "mean_difference": 0.0, "mean_absolute_difference_as_percent_of_the_mean_size": 0.0, "mean_absolute_difference_in_changes_between_members_as_percent_of_their_mean_size": null}, "LAK against r²SCAN": {"on_each_member's_sign": {"agree": 3, "disagree": 0}, "on_each_pair's_order": {"agree": 0, "disagree": 0, "too_close_to_tell": 3}, "mean_difference": 0.0, "mean_absolute_difference_as_percent_of_the_mean_size": 0.0, "mean_absolute_difference_in_changes_between_members_as_percent_of_their_mean_size": null}, "HSE06 against r²SCAN": {"on_each_member's_sign": {"agree": 2, "disagree": 0}, "on_each_pair's_order": {"agree": 0, "disagree": 0, "too_close_to_tell": 1}, "mean_difference": 0.0, "mean_absolute_difference_as_percent_of_the_mean_size": 0.0, "mean_absolute_difference_in_changes_between_members_as_percent_of_their_mean_size": null}}}, {"quantity": "the change in the gap between the host's band edges, at the undoped lattice, in eV", "methods_and_checks": ["Plane-wave PAW calculations in VASP 6.6.1 (our patched build) of ordered supercells with the undoped lattice, on r²SCAN's structures (with rVV10 in a layered host), with no spin–orbit coupling. Our own script unfolds their bands onto the host's. None of these functionals has the carriers' dynamical screening, which narrows a real doped crystal's gap, and only the hybrid has part of their exchange. The gap's narrowing by carriers missed our check: for Si in β-Ga₂O₃ and Zn in GaAs, HSE06 gave only about 12% of that inferred from measurements, and the meta-GGAs about 5%. For 11 isovalent dopants in tetrahedral hosts and In₂O₃, HSE06's change of gap, with the lattice free, always had the measured sign, and a median error of 0.02 eV, or 18% (15 to 34% in the meta-GGAs). It missed our check on the differences between one host's dopants. The array's shape matters. For 147 dopants in two shapes of cell, scaled to one concentration, r²SCAN's change of gap differed by a median of 0.012 eV (28% of it), and for one in ten by over 0.04 eV, or more than its own size. The edges are the host's own, at Γ and at 0.88 of the way from Γ to X, and each is the mean of any states that the dopant splits, at one k-point of the cell. Its own states, a split-off one or another valley may lie further into the gap."], "members": [{"member": "1.56% of the Sb sites (2.7×10²⁰ cm⁻³)", "r²SCAN": -0.037, "TASK": -0.035, "LAK": -0.044}, {"member": "3.12% of the Sb sites (5.4×10²⁰ cm⁻³)", "note": "In LAK a band edge isn't well defined.", "HSE06": -0.077, "r²SCAN": -0.054, "TASK": -0.053}, {"member": "6.25% of the Sb sites (1.1×10²¹ cm⁻³)", "HSE06": -0.15, "r²SCAN": -0.118, "TASK": -0.167, "LAK": -0.093}], "agreement": {"margin": 0.01, "all methods": {"on_each_member's_sign": {"agree": 3, "disagree": 0}, "on_each_pair's_order": {"agree": 3, "disagree": 0}}, "TASK against r²SCAN": {"on_each_member's_sign": {"agree": 3, "disagree": 0}, "on_each_pair's_order": {"agree": 3, "disagree": 0}, "mean_difference": -0.0153, "mean_absolute_difference_as_percent_of_the_mean_size": 24.9, "mean_absolute_difference_in_changes_between_members_as_percent_of_their_mean_size": 63.0}, "LAK against r²SCAN": {"on_each_member's_sign": {"agree": 2, "disagree": 0}, "on_each_pair's_order": {"agree": 1, "disagree": 0}, "mean_difference": 0.009, "mean_absolute_difference_as_percent_of_the_mean_size": 20.6, "mean_absolute_difference_in_changes_between_members_as_percent_of_their_mean_size": 39.5}, "HSE06 against r²SCAN": {"on_each_member's_sign": {"agree": 2, "disagree": 0}, "on_each_pair's_order": {"agree": 1, "disagree": 0}, "mean_difference": -0.0275, "mean_absolute_difference_as_percent_of_the_mean_size": 32.0, "mean_absolute_difference_in_changes_between_members_as_percent_of_their_mean_size": 14.1}}}, {"quantity": "the change in the gap once the lattice is free, in eV", "methods_and_checks": ["Plane-wave PAW calculations in VASP 6.6.1 (our patched build) of ordered supercells with the undoped lattice, on r²SCAN's structures (with rVV10 in a layered host), with no spin–orbit coupling. Our own script unfolds their bands onto the host's. None of these functionals has the carriers' dynamical screening, which narrows a real doped crystal's gap, and only the hybrid has part of their exchange. The gap's narrowing by carriers missed our check: for Si in β-Ga₂O₃ and Zn in GaAs, HSE06 gave only about 12% of that inferred from measurements, and the meta-GGAs about 5%. For 11 isovalent dopants in tetrahedral hosts and In₂O₃, HSE06's change of gap, with the lattice free, always had the measured sign, and a median error of 0.02 eV, or 18% (15 to 34% in the meta-GGAs). It missed our check on the differences between one host's dopants. The array's shape matters. For 147 dopants in two shapes of cell, scaled to one concentration, r²SCAN's change of gap differed by a median of 0.012 eV (28% of it), and for one in ten by over 0.04 eV, or more than its own size. The edges are the host's own, at Γ and at 0.88 of the way from Γ to X, and each is the mean of any states that the dopant splits, at one k-point of the cell. Its own states, a split-off one or another valley may lie further into the gap. To that is added the undoped host's change of gap, in r²SCAN, under the strain that would free the doped cell."], "members": [{"member": "1.56% of the Sb sites (2.7×10²⁰ cm⁻³)", "r²SCAN": -0.056, "TASK": -0.054, "LAK": -0.062}, {"member": "3.12% of the Sb sites (5.4×10²⁰ cm⁻³)", "note": "In LAK a band edge isn't well defined.", "HSE06": -0.114, "r²SCAN": -0.091, "TASK": -0.09}, {"member": "6.25% of the Sb sites (1.1×10²¹ cm⁻³)", "HSE06": -0.223, "r²SCAN": -0.19, "TASK": -0.239, "LAK": -0.166}], "agreement": {"margin": 0.01, "all methods": {"on_each_member's_sign": {"agree": 3, "disagree": 0}, "on_each_pair's_order": {"agree": 3, "disagree": 0}}, "TASK against r²SCAN": {"on_each_member's_sign": {"agree": 3, "disagree": 0}, "on_each_pair's_order": {"agree": 3, "disagree": 0}, "mean_difference": -0.0153, "mean_absolute_difference_as_percent_of_the_mean_size": 15.4, "mean_absolute_difference_in_changes_between_members_as_percent_of_their_mean_size": 38.1}, "LAK against r²SCAN": {"on_each_member's_sign": {"agree": 2, "disagree": 0}, "on_each_pair's_order": {"agree": 1, "disagree": 0}, "mean_difference": 0.009, "mean_absolute_difference_as_percent_of_the_mean_size": 12.2, "mean_absolute_difference_in_changes_between_members_as_percent_of_their_mean_size": 22.4}, "HSE06 against r²SCAN": {"on_each_member's_sign": {"agree": 2, "disagree": 0}, "on_each_pair's_order": {"agree": 1, "disagree": 0}, "mean_difference": -0.028, "mean_absolute_difference_as_percent_of_the_mean_size": 19.9, "mean_absolute_difference_in_changes_between_members_as_percent_of_their_mean_size": 10.1}}}, {"quantity": "the Fermi level's depth into the valence band, in eV", "methods_and_checks": ["Plane-wave PAW calculations in VASP 6.6.1 (our patched build) of ordered supercells with the undoped lattice, on r²SCAN's structures (with rVV10 in a layered host), with no spin–orbit coupling. Our own script unfolds their bands onto the host's. The rise of the absorption edge, or of the Fermi level over the valence edge, missed our check: for 10 donors in oxides and GaN, HSE06's was always above the measured one, by a median of 0.24 eV, or 82%, and the meta-GGAs' by 0.23 to 0.29 eV. It had the right order in 39 of the 41 pairs of one lab's samples that differ by over 0.05 eV. Between two shapes of cell, for 120 donors and acceptors in r²SCAN, the dopant's effect on the Fermi level differed by a median of 0.006 eV (2% of its depth), and for one in ten by over 0.04 eV (9%). Its effect on the mass differed by under 4% of the mass for nine in ten."], "members": [{"member": "1.56% of the Sb sites (2.7×10²⁰ cm⁻³)", "r²SCAN": 0.101, "TASK": 0.105, "LAK": 0.105}, {"member": "3.12% of the Sb sites (5.4×10²⁰ cm⁻³)", "note": "In LAK a band edge isn't well defined.", "HSE06": 0.148, "r²SCAN": 0.144, "TASK": 0.148, "LAK": 0.149}, {"member": "6.25% of the Sb sites (1.1×10²¹ cm⁻³)", "HSE06": 0.215, "r²SCAN": 0.212, "TASK": 0.221, "LAK": 0.221}], "agreement": {"margin": 0.03, "all methods": {"on_each_member's_sign": {"agree": 3, "disagree": 0}, "on_each_pair's_order": {"agree": 3, "disagree": 0}}, "TASK against r²SCAN": {"on_each_member's_sign": {"agree": 3, "disagree": 0}, "on_each_pair's_order": {"agree": 3, "disagree": 0}, "mean_difference": 0.00567, "mean_absolute_difference_as_percent_of_the_mean_size": 3.7, "mean_absolute_difference_in_changes_between_members_as_percent_of_their_mean_size": 4.5}, "LAK against r²SCAN": {"on_each_member's_sign": {"agree": 3, "disagree": 0}, "on_each_pair's_order": {"agree": 3, "disagree": 0}, "mean_difference": 0.006, "mean_absolute_difference_as_percent_of_the_mean_size": 3.9, "mean_absolute_difference_in_changes_between_members_as_percent_of_their_mean_size": 4.5}, "HSE06 against r²SCAN": {"on_each_member's_sign": {"agree": 2, "disagree": 0}, "on_each_pair's_order": {"agree": 1, "disagree": 0}, "mean_difference": 0.0035, "mean_absolute_difference_as_percent_of_the_mean_size": 2.0, "mean_absolute_difference_in_changes_between_members_as_percent_of_their_mean_size": 1.5}}}, {"quantity": "the holes' optical mass, in free electron masses", "methods_and_checks": ["Plane-wave PAW calculations in VASP 6.6.1 (our patched build) of ordered supercells with the undoped lattice, on r²SCAN's structures (with rVV10 in a layered host), with no spin–orbit coupling. Our own script unfolds their bands onto the host's. The masses missed our check against measured plasma energies: for 10 pairs of host and dopant, HSE06's median error was 32%, and the meta-GGAs' 19 to 34%. In HSE06, Mo in In₂O₃ got no mass, and counts as a miss. P in Ge was within 1%, Sn in In₂O₃ about 10% too light, C in GaAs 45% too heavy, and Nb in SrTiO₃ 65% too light. Two labs' masses for Al in ZnO themselves differ by a factor of 1.8. Between two shapes of cell, for 120 donors and acceptors in r²SCAN, the dopant's effect on the Fermi level differed by a median of 0.006 eV (2% of its depth), and for one in ten by over 0.04 eV (9%). Its effect on the mass differed by under 4% of the mass for nine in ten."], "members": [{"member": "1.56% of the Sb sites (2.7×10²⁰ cm⁻³)", "r²SCAN": 0.399, "TASK": 0.394, "LAK": 0.405}, {"member": "3.12% of the Sb sites (5.4×10²⁰ cm⁻³)", "note": "In LAK a band edge isn't well defined.", "HSE06": 0.411, "r²SCAN": 0.418, "TASK": 0.41, "LAK": 0.422}, {"member": "6.25% of the Sb sites (1.1×10²¹ cm⁻³)", "HSE06": 0.431, "r²SCAN": 0.442, "TASK": 0.434, "LAK": 0.447}], "agreement": {"margin": 0.03, "all methods": {"on_each_member's_sign": {"agree": 3, "disagree": 0}, "on_each_pair's_order": {"agree": 1, "disagree": 0, "too_close_to_tell": 2}}, "TASK against r²SCAN": {"on_each_member's_sign": {"agree": 3, "disagree": 0}, "on_each_pair's_order": {"agree": 1, "disagree": 0, "too_close_to_tell": 2}, "mean_difference": -0.007, "mean_absolute_difference_as_percent_of_the_mean_size": 1.7, "mean_absolute_difference_in_changes_between_members_as_percent_of_their_mean_size": null}, "LAK against r²SCAN": {"on_each_member's_sign": {"agree": 3, "disagree": 0}, "on_each_pair's_order": {"agree": 1, "disagree": 0, "too_close_to_tell": 2}, "mean_difference": 0.005, "mean_absolute_difference_as_percent_of_the_mean_size": 1.2, "mean_absolute_difference_in_changes_between_members_as_percent_of_their_mean_size": null}, "HSE06 against r²SCAN": {"on_each_member's_sign": {"agree": 2, "disagree": 0}, "on_each_pair's_order": {"agree": 0, "disagree": 0, "too_close_to_tell": 1}, "mean_difference": -0.009, "mean_absolute_difference_as_percent_of_the_mean_size": 2.1, "mean_absolute_difference_in_changes_between_members_as_percent_of_their_mean_size": null}}}, {"quantity": "the holes' optical mass over that of the undoped host's rigid bands with as many, less one, in %", "methods_and_checks": ["Plane-wave PAW calculations in VASP 6.6.1 (our patched build) of ordered supercells with the undoped lattice, on r²SCAN's structures (with rVV10 in a layered host), with no spin–orbit coupling. Our own script unfolds their bands onto the host's. Between two shapes of cell, for 120 donors and acceptors in r²SCAN, the dopant's effect on the Fermi level differed by a median of 0.006 eV (2% of its depth), and for one in ten by over 0.04 eV (9%). Its effect on the mass differed by under 4% of the mass for nine in ten."], "members": [{"member": "1.56% of the Sb sites (2.7×10²⁰ cm⁻³)", "r²SCAN": 2.0, "TASK": 2.0, "LAK": 2.0}, {"member": "3.12% of the Sb sites (5.4×10²⁰ cm⁻³)", "note": "In LAK a band edge isn't well defined.", "HSE06": 1.0, "r²SCAN": 2.0, "TASK": 2.0, "LAK": 2.0}, {"member": "6.25% of the Sb sites (1.1×10²¹ cm⁻³)", "HSE06": 0.0, "r²SCAN": 1.0, "TASK": 1.0, "LAK": 2.0}], "agreement": {"margin": 8.0, "all methods": {"on_each_member's_sign": {"agree": 0, "disagree": 0, "too_close_to_tell": 3}, "on_each_pair's_order": {"agree": 0, "disagree": 0, "too_close_to_tell": 3}}, "TASK against r²SCAN": {"on_each_member's_sign": {"agree": 0, "disagree": 0, "too_close_to_tell": 3}, "on_each_pair's_order": {"agree": 0, "disagree": 0, "too_close_to_tell": 3}, "mean_difference": 0.0, "mean_absolute_difference_as_percent_of_the_mean_size": null, "mean_absolute_difference_in_changes_between_members_as_percent_of_their_mean_size": null}, "LAK against r²SCAN": {"on_each_member's_sign": {"agree": 0, "disagree": 0, "too_close_to_tell": 3}, "on_each_pair's_order": {"agree": 0, "disagree": 0, "too_close_to_tell": 3}, "mean_difference": 0.333, "mean_absolute_difference_as_percent_of_the_mean_size": null, "mean_absolute_difference_in_changes_between_members_as_percent_of_their_mean_size": null}, "HSE06 against r²SCAN": {"on_each_member's_sign": {"agree": 0, "disagree": 0, "too_close_to_tell": 2}, "on_each_pair's_order": {"agree": 0, "disagree": 0, "too_close_to_tell": 1}, "mean_difference": -1.0, "mean_absolute_difference_as_percent_of_the_mean_size": null, "mean_absolute_difference_in_changes_between_members_as_percent_of_their_mean_size": null}}}, {"quantity": "the lattice's mean linear strain over the dopants' density, in Å³", "methods_and_checks": ["r²SCAN in VASP 6.6.1 (our patched build): the stress of an ordered supercell, relaxed at the undoped lattice, over the host's stiffness. Against measured lattices, for 17 dopants in Si, Ge, diamond, GaAs, GaSb and two oxides, the median error in the strain over the dopants' density was 0.25 Å³, or 9%, with every sign right, which passed our check. In those oxides, Nb's in SrTiO₃ was 1% too large, and Sn's in In₂O₃ 37% too small. It has no layered host."], "members": [{"member": "1.56% of the Sb sites (2.7×10²⁰ cm⁻³)", "r²SCAN": -16.76}, {"member": "3.12% of the Sb sites (5.4×10²⁰ cm⁻³)", "note": "In LAK a band edge isn't well defined.", "r²SCAN": -16.6}, {"member": "6.25% of the Sb sites (1.1×10²¹ cm⁻³)", "r²SCAN": -16.46}]}]}